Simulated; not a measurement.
{"formula": "AcNiGa2", "space_group": "Cmmm", "property": "optical response and colour of a metal", "method": {"name": "r²SCAN", "program": "dft", "known_error": "In our tests on 21 metals, its reflectance near 633 nm missed the measured one by 4 percentage points in the median, but by 19 to 28 in copper, TiN and AuAl₂, and in an earlier test by 38 in VN."}, "notes": ["The spectrum is that of independent particles, without local fields or spin–orbit coupling. The free electrons' damping isn't calculated, but taken as 0.1 eV. The transitions between bands are smeared by 0.1 eV, and their lifetimes, which would smooth peaks and dips, are left out.", "A reflectance is a flat surface's at normal incidence, and the colour is that of its mirror reflection in daylight. They and ε are means over polarisations. The film is free-standing and has that mean ε, and the sunlight is AM1.5G. The sphere is far smaller than the wavelength, and a value for a range is a mean over photon energy. The dip is the lowest clear local minimum from 390 to 750 nm, and its place is only rough.", "The lowest plasmon is taken as the first energy at which ε₁ rises through zero with an ε₂ under 2, or under 5 if that zero is sharp. The strongest peak of energy loss can lie far higher. Over 8 eV ε₁ often grazes zero, so the plasmon can be many eV wide, and another zero could have counted. Its energy hasn't been tested against measurement."], "caution": "The crystal's structure or ground state is in some doubt; see the notes after the results.", "structure": {"cell": {"a": 4.312, "b": 17.885, "c": 4.382}, "sites": [["Ac", "4i", 0, 0.3585, 0], ["Ni", "4j", 0, 0.0691, 0.5], ["Ga", "2a", 0, 0, 0], ["Ga", "2c", 0.5, 0, 0.5], ["Ga", "4j", 0, 0.2091, 0.5]], "relaxed_in": "r²SCAN", "starting_structure": "a calculated one from the Alexandria database"}, "values": {"unscreened_plasma_energy_of_free_electrons_eV": 3.71, "least_unscreened_plasma_energy_over_polarisations_eV": 2.02, "polarisation_of_plasmon_and_onset": "along a", "lowest_plasmon_eV": 12.82, "interband_onset_eV": null, "reflectance_percent": {"450 nm": 43, "550 nm": 46, "633 nm": 51, "650 nm": 52}, "permittivity_at_633_nm": {"ε1": -1.8, "ε2": 16}, "dip_in_reflectance": {"wavelength_nm": 460, "reflectance_percent": 42}, "interband_ε2": {"0.5 eV": 48, "0.75 eV": 37, "1 eV": 30, "1.25 eV": 24, "1.5 eV": 22, "2 eV": 15, "3 eV": 13, "5 eV": 7.8}, "plasmonic_quality_−ε1/ε2_at_633_nm": 0.11, "colour_CIELAB": {"L*": 74, "a*": 2, "b*": 5, "C*": 5}, "sunlight_absorbed_by_an_opaque_piece_percent": 45, "daylight_through_a_10_nm_film_percent": 32, "width_of_hyperbolic_range_eV": 0.0, "absorption_of_a_small_sphere_in_water_um2_per_um3": {"400 to 700 nm": 18, "700 to 1350 nm": 6.1}, "mean_interband_ε2_from_800_to_2500_nm": 31}, "ground_state": {"method": "r²SCAN", "program": "dft", "energy_above_hull_meV_per_atom": 14, "magnetic_order": "none"}, "notes_on_the_results": {"notes": ["The free electrons' plasma energy is 3.71 eV (4.3 along a, 2.0 along b and 4.3 along c). The plasmon is given for light polarised along a, where the crystal conducts best. That polarisation's ε₁ first rises through zero at 2.15 eV, but with an ε₂ of 11 that is too damped to count as a plasmon. The lowest zero that is sharp, or has little loss, is the plasmon at 12.82 eV.", "For light polarised along a, the ε₂ of the transitions between bands is already over 1 at 0.3 eV, the lowest energy that is looked at, so no onset is given. A clear window, in which it stays under 1 just above the plasmon, is looked for only where the plasmon lies under 5 eV.", "At 633 nm, depending on the polarisation, it reflects 48% along a, 58% along b and 48% along c, a contrast of 9 points by the unrounded values.", "The absorption of a small sphere of it in water has no strong, clear peak between 0.5 and 5 eV, but rises to 68 μm² per μm³ by 5 eV. The sphere's plasmon needs ε₁ near −3.5 and a small ε₂.", "From 2.97 eV to 4.48 eV, ε₁ is negative for one polarisation and positive for another, and that is the widest of several such stretches. But to count as hyperbolic it has to be larger in size than ε₂ in both, and no such range is 0.05 eV wide. Within that stretch it comes nearest at 3.24 eV, where ε is −1.9 + 13i along a, 2.2 + 13i along b and 0.17 + 10i along c.", "The remaining notes are on the crystal's structure and ground state.", "Learned potentials relaxed some other structures of this formula and put them higher, and DFT didn't calculate them, so one may still be lower."]}, "run_times": {"this_property": ["r²SCAN single point with independent-particle optics (8 atoms, 384 k-points, 83 empty bands, k·p interpolation between the k-points): 42 min on 4 vCPUs (Intel Xeon)."]}}